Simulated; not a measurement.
{"formula": "BaLa2In2O7", "space_group": "P4_2/mnm", "property": "relaxed structure and formation energy", "method": {"name": "r²SCAN", "program": "dft", "known_error": "On oxides and halides in our tests, it missed measured formation enthalpies by 0.07 eV per atom and volumes by 1% on average. Its competing phases and elements may have used one too. Put on one zero, their energies agreed within 0.13 meV per atom in nine of ten, but about one magnetic run in fifty ended in another state."}, "notes": ["A learned potential took the relaxation's first steps, and DFT finished it. No distortion of lower symmetry was looked for, except any that an order of spins or orbitals brings, so the crystal may be unstable against one.", "The hull is built from a list of measured and predicted phases of these elements, in the same method. Most of those were relaxed by a learned potential and then loosely by DFT, which in a few left the potential's cell as it was.", "A label such as O1 counts that element's sites, in the structure's order.", "The formation energy is relative to bcc Ba, double hcp La, tetragonal In and O₂ molecules.", "Our list of phases has no other structure of this formula, so none was compared.", "The gap in r²SCAN is typically 20 to 30% too narrow, by our tests."], "structure": {"cell": {"a": 5.942, "c": 20.798}, "sites": [["Ba", "4f", 0.2421, 0.2421, 0], ["La", "8j", 0.2257, 0.2257, 0.1846], ["In", "8j", 0.2424, 0.2424, 0.3989], ["O", "4e", 0, 0, 0.0914], ["O", "4e", 0, 0, 0.3679], ["O", "4g", 0.2969, 0.7031, 0], ["O", "8h", 0, 0.5, 0.1131], ["O", "8j", 0.3136, 0.3136, 0.29]], "relaxed_in": "r²SCAN", "before_relaxation": {"source": "a measured one from the Crystallography Open Database", "space_group": "P4_2/mnm", "cell": {"a": 5.914, "c": 20.831}, "sites": [["Ba", "4f", 0.242, 0.242, 0], ["La", "8j", 0.2289, 0.2289, 0.1842], ["In", "8j", 0.242, 0.242, 0.3944], ["O", "4e", 0, 0, 0.09], ["O", "4e", 0, 0, 0.369], ["O", "4g", 0.289, 0.711, 0], ["O", "8h", 0, 0.5, 0.113], ["O", "8j", 0.314, 0.314, 0.296]]}}, "values": {"formation_energy_eV_per_atom": -2.817, "energy_above_hull_meV_per_atom": 0, "cohesive_energy_eV_per_atom": 5.7, "band_gap_eV": 3.27, "gap_is_direct": true, "least_direct_gap_eV": 3.27, "density_g_per_cm3": 6.85, "volume_Å3_per_atom": 15.3, "magnetic_order": "none", "dimensions_of_bonding": 3, "is_polar": false, "nearest_neighbours_Å": {"In–O": 2.12, "La–O": 2.31, "Ba–O": 2.76}, "neighbours": {"Ba": "10 O (4 at 2.76 to 2.78 and 6 at 3.16 to 3.22 Å) [2 more O at 3.50 Å]", "La": "7 O at 2.31 to 2.71 Å [2 more O at 3.54 Å]", "In": "6 O at 2.12 to 2.34 Å [InO₆ octahedron, uneven bonds, angles 81 to 99°]", "O1": "2 In at 2.17 Å (169° apart), 2 La at 2.71 Å and 2 Ba at 2.78 Å", "O2": "2 In at 2.14 Å (145° apart) and 2 La at 2.55 Å", "O3": "2 In at 2.13 Å (162° apart) and 4 Ba (2 at 2.76 and 2 at 3.22 Å)", "O4": "2 In at 2.12 Å (166° apart), 2 La at 2.58 Å and 2 Ba at 3.16 Å", "O5": "3 La (1 at 2.31 and 2 at 2.52 Å) and 1 In at 2.34 Å"}, "shortest_distances_of_other_pairs_Å": {"La–In": 3.36, "Ba–In": 3.64, "La–La": 3.79, "Ba–La": 3.84}, "lowest_mixture_of_other_formulas": [{"formula": "BaLaInO4", "space_group": "P2_1/c", "share_of_atoms": 0.583, "formation_energy_eV_per_atom": -2.82, "structure_is_by_analogy": true}, {"formula": "LaInO3", "space_group": "Pnma", "share_of_atoms": 0.417, "formation_energy_eV_per_atom": -2.798, "structure_is_from": "the Materials Project"}], "energy_above_that_mixture_meV_per_atom": -6}, "measured": ["Measured at an unlisted temperature: a = 5.914 Å and c = 20.831 Å (Caldes et al., Journal of Materials Chemistry 12, 473, 2002; COD 7222163). The relaxed volume is 0.8% larger. In the measured cell, the relaxed fractional coordinates put every atom within 0.13 Å of its measured place.", "Measured: volume 15.18 Å³/atom (diffraction)."], "notes_on_the_results": {"notes": ["Through its 10 O, Ba shares faces with 3 Ba, 2 La and 4 In, edges with 1 Ba and 4 In, and corners with 4 Ba and 6 La. Through its 7 O, La shares faces with 1 Ba, 1 La and 2 In, edges with 2 In, and corners with 3 Ba, 7 La and 1 In. Through its 6 O, In shares faces with 2 Ba and 2 La, edges with 2 Ba and 2 La, and corners with 1 La and 5 In (In–O–In 145 to 169°).", "The relaxed crystal is itself among the listed phases, one from the Materials Project, and the Materials Project or the COD lists a sample in its space group.", "No moments survive from a start with parallel spins.", "The band gap is direct, at Γ."]}, "run_times": {"relaxation_and_ground_state": ["The learned potential PET-MAD, first guess at the structure, which DFT may not use (48 atoms): 14 s on 4 vCPUs (AMD EPYC).", "r²SCAN single point, 2 runs (48 atoms): 67 s (16 k-points, spin-polarised) and 75 s (50 k-points) on 4 vCPUs (Intel Xeon).", "r²SCAN relaxation (48 atoms, 16 k-points, 7 steps): 43 s on 4 vCPUs (Intel Xeon 6975P-C).", "r²SCAN single point with band energies (48 atoms, 16 k-points, bands at 29 k-points): 4 s on one H100 GPU.", "r²SCAN single point with band energies (48 atoms, 16 k-points, bands at 7 k-points): 66 s on 4 vCPUs (AMD EPYC 7R43).", "Together these used 18 vCPU-minutes and 4 s of an H100."]}}